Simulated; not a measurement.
{"formula": "CaYAu2Ga4", "space_group": "Amm2", "property": "surface energy and work function", "of": {"face": "(1 0 0)", "termination": "half a plane of CaAu, with Ga at 1.31 Å beneath it as cut"}, "method": {"name": "r²SCAN on a slab", "program": "dft", "known_error": "In our r²SCAN tests, work functions were 0.2 eV too low on average and up to 0.7 (37 faces of 16 crystals), and five elements' mean surface energies within 21% of measurement; compounds' are untested."}, "notes": ["The surface stress is rough: in our test on one face of a metal, it went from 0.8 to 1.9 N/m with the mesh and the thickness.", "The cut leaves half of one plane on each side, and a face that ends in a whole plane can have very different values.", "The cut breaks 21.6 Ca–Ga (3.04 to 3.40 Å), 13.0 Au–Ga (2.71 to 2.73 Å), 8.7 Ca–Au (3.10 to 3.51 Å), 4.3 Ga–Ga (2.62 Å) and 4.3 Y–Au (3.51 Å) bonds per nm², for the two new faces together.", "The slab is bare and stoichiometric. A learned potential (PET-OMat) chose its cut and starting positions, from which r²SCAN relaxed it. A reconstruction may have been missed, and no other thickness was tried.", "The values leave out spin–orbit coupling."], "values": {"surface_energy_J_per_m2": 1.22, "work_function_eV": 3.19, "tensile_surface_stress_averaged_over_directions_N_per_m": 1.1, "outer_atoms_move_out_from_slab_middle_A": {"Ca": -0.16, "Au": -0.51}}, "structure": {"cell": {"a": 6.649, "b": 4.491, "c": 10.291}, "sites": [["Ca", "2a", 0, 0, 0], ["Y", "2b", 0.5, 0, 0.1822], ["Au", "2a", 0, 0, 0.2925], ["Au", "2b", 0.5, 0, 0.8894], ["Ga", "4c", 0.1972, 0, 0.7125], ["Ga", "4c", 0.3039, 0, 0.4674]], "relaxed_in": "r²SCAN", "starting_structure": "a calculated one from the Open Quantum Materials Database", "slab": {"atoms": 32, "thickness_A": 13.3, "surface_cell": {"a": 5.61, "b": 8.48, "gamma": 76.2}}}, "ground_state": {"method": "r²SCAN", "program": "dft", "energy_above_hull_meV_per_atom": 11, "magnetic_order": "none"}, "notes_on_the_results": {"notes": ["Another cut of this face gives 1.18 J/m², as the mean of its two sides."]}, "run_times": {"this_property": ["The learned potential PET-OMat, first guess at the structure, which DFT may not use (8 atoms): 9 s on 4 vCPUs (AMD EPYC).", "The learned potential PET-OMat, screening and relaxations of candidate slabs, 3 runs (at most 112 atoms): from 40 s (1 face) to 3.1 min (13 faces) on 16 vCPUs (AMD EPYC), summing to 4.7 min.", "r²SCAN relaxation in a fixed cell, 6 runs (cell with vacuum): from 67 s (16 atoms, 81 k-points, 5 steps) to 2.5 min (32 atoms, 35 k-points, 6 steps) on 16 vCPUs, summing to 8.8 min.", "r²SCAN single point, 11 runs: from 27 s (8 atoms, 1,690 k-points) to 3.1 min (48 atoms, 50 k-points, cell with vacuum) on 16 vCPUs (Intel Xeon), summing to 15 min.", "Together these used 7.7 vCPU-hours.", "These runs were for 6 cuts of its faces together."]}}